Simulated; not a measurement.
{"subject": "A step of wet etching: the Si–H bond of Si(GeH₃)₂F–H, attacked in water by F⁻, with 3 further water molecules", "context": "The cluster is a free molecule that stands for one site of SiGe, with no lattice to hold it. The etchant is met in ammonium fluoride and buffered HF. Clusters and etchants are crossed systematically, so this needn't be a workable etch, and one step's rate isn't a film's etch rate.", "cluster_smiles": "F[Si:1]([GeH3])([GeH3])[H:2]", "etchant_smiles": "[F-:3]", "numbered_atoms": "1 is the centre, 2 leaves it, and 3 or an atom like it attacks. Protons on N, O, S and halogens are free to move, so the names are of the starting forms.", "total_charge": -1, "method": {"search": "A learned potential (OrbMol-v2), with a correction for the solvent that we fitted to DFT, searched at random for the complexes, intermediates and saddles, with protons passing directly or by way of the other molecules. It kept only paths on which the named etchant breaks the named bond, though a water may bind the centre too, and which leave the cluster's other bonds whole. So an attack by another of the molecules, on another bond or on a capping group may be faster. Most of that search ran on a quicker network that we taught to copy the potential, which then refined the lowest. All structures are closed shells, so no path by way of radicals, or of the solid's own electrons and holes, was searched.", "structures_and_vibrations": "B3LYP-D4 in PySCF, in a C-PCM continuum of water with SMD's radii (but at least 2 Å for metals), then converged the lowest candidates, followed each saddle downhill to both its ends by relaxations in short steps, and gave the vibrations, by differences of its forces. Its basis is def2-SVP on H to F, and def2-TZVP on heavier atoms without the main groups' f functions, with diffuse functions on N, chalcogens and halogens. Every structure, vibration and energy here is from DFT or beyond. ", "energies": "Final energies are single points by PySCF, in the def2-TZVPD basis with density fitting, in SMD's continuum of water at 25 °C, with SMD18's radii for Br and I and at least 2 Å for each metal. Elements past Kr have def2's scalar-relativistic core potentials, and there is no other relativity, no spin–orbit coupling and no counterpoise correction. The second continuum is C-PCM, with 1.2 times the van der Waals radii (1.32 Å for H, and at least 2.4 Å for metals) and no surface tensions. The values in a vacuum are on the same structures. There most ions with two or more negative charges don't bind their last electrons, which only the basis holds in. CCSD(T) is a composite estimate of its basis limit in a vacuum, with ωB97M-V's solvation energy added: Hartree–Fock in quadruple zeta, MP2's correlation extrapolated from triple and quadruple zeta (both by PySCF), and Psi4's DLPNO-CCSD(T) less its local MP2 in triple zeta, with its normal cut-offs, but for a tight one on pairs and looser ones on triples. The bases are jun-cc-pV(n+d)Z for H, B to F and Al to Cl, cc-pwCVnZ for the d block, and aug-cc-pwCVnZ less its highest diffuse shell for the heavier p block, with core potentials from Cu on. The d block's outer cores and the heavier p block's d shells are correlated, and other cores are frozen. On 14 small reactions of ours, the local approximation was 0.014 eV (0.6% of their mean size) from canonical CCSD(T) on average, and at most 0.04 eV (3%), and bound every complex a little too weakly.", "charges_and_bond_orders": "Charges, Wiberg's bond orders (both in intrinsic atomic orbitals) and frontier levels are ωB97M-V's in SMD. Atoms are numbered by their lines in that point's own structure, and angles are in degrees.", "free_energies": "A free energy adds to each method's energy the zero-point and thermal terms of a rigid rotor and harmonic oscillator, with Grimme's free-rotor entropy for soft modes, at 1 mol/L. Each state is the lowest arrangement that was found for it, with no symmetry number or entropy of conformers, so values are for one bond. Changes of conformer and of hydrogen bonds, the moves of protons away from an intermediate's centre or within the reactants' and products' complexes, and a metal's uptake of water are all taken to be fast.", "barriers_and_rates": "The barrier is the largest rise in free energy along the path, from the separate reactants, their complex, or any intermediate that is reached before that rise's top. B3LYP-D4, with estimated thermal terms, judges which minima off the path are so reached. But where such a minimum seemed deep enough to raise the barrier, and its way in lay within about 30 kJ/mol of that top, ωB97M-V at 25 °C settles it for all methods. Every method's barrier is along the path that is lowest by ωB97M-V, which needn't be its own lowest. Rates are Eyring's, with no tunnelling or recrossing. The continuum is that of pure water at 25 °C at every temperature, which is a rough stand-in for a hot or concentrated bath, and its own entropy is counted in the energy. Bringing molecules together costs a gas's entropy here, so a barrier from the separate reactants probably grows too fast with temperature, by roughly 15 kJ/mol in 100 K, and these rates give no reliable activation energy."}, "known_errors": "These calculations missed their check against measurements, in every method. On 31 measured rates of molecules in water, ωB97M-V's barriers are 13 kJ/mol (17%) off on average, which is over a hundredfold in rate. It orders 49 of 53 clearly different pairs of molecules' rates rightly, but its differences are about as far off as the measured ones are large. Against 19 etch rates of Si, Ge and their compounds, each taken as one site's barrier, it's 27 kJ/mol (30%) off, and orders only 16 of 21 clear pairs rightly, so it doesn't predict selectivities. Its 22 activation energies are 30 kJ/mol (51%) too low on average. No molecule tested an oxidation, fluoride's attack on Si, or any bond of Si or Ge but Si–O, and nothing tested HfO₂, ZrO₂, a low-k film or any III–V compound but AlN. For Si–Si and Si–H bonds, ωB97M-V's barriers are 4 kJ/mol (5%) off on average against five etch rates of silicon, in baths with no oxidant. In our own tests, three new searches in place of the one, with an earlier and less thorough way of following them up, moved 102 barriers by 4 kJ/mol (6%) on average, 13 of them by over 10, and by at most 26. Converging and vibrating the structures again in a triple-zeta basis on every atom moved 21 smaller cases' barriers by 1.2 kJ/mol (1.4%) on average, and by at most 4. The forces leave out the grid's response. Adding it, on a finer grid, moved 34 structures' free energies by 0.3 kJ/mol on average (0.4% of a typical barrier), and by at most 3.", "separate_reactants": {"about": "The zero of every level is the cluster alone at 1 mol/L, and the etchant together with its waters at 1 mol/L, each in the continuum.", "cluster": {"centre": "Si2", "centre's_charge": 0.81, "centre's_neighbours": [{"atoms": "Si2–H5", "group": "H, which leaves", "length_ang": 1.486, "bond_order": 0.92, "charge": -0.15}, {"atoms": "Si2–F1", "group": "F", "length_ang": 1.648, "bond_order": 0.59, "charge": -0.6, "hydrogen_bonds_accepted": 0, "angle_from_the_leaving_atom": 105}, {"atoms": "Si2–Ge3", "group": "GeH₃", "length_ang": 2.392, "bond_order": 0.97, "charge": 0.21, "angle_from_the_leaving_atom": 111}, {"atoms": "Si2–Ge4", "group": "GeH₃", "length_ang": 2.393, "bond_order": 0.97, "charge": 0.21, "angle_from_the_leaving_atom": 111}], "highest_filled_eV": -9.451, "lowest_empty_eV": 0.925}, "etchant_with_its_waters": {"molecules": "F⁻ + 3 H₂O", "highest_filled_eV": -11.043, "imaginary_modes_counted_as_real_per_cm": ["44i"]}}, "mechanism": "associative: the centre takes a new group, and the bond breaks afterwards", "lowest_path_found": [{"point": "the reactants' complex", "molecules": "Ge₂SiH₇F + F⁻ + 3 H₂O", "free_energy_at_25_C_kJ_per_mol": {"ωB97M-V": 28.7, "PBE0-D3(BJ)": 33.1, "r²SCAN-D4": 30.3, "LC-ωPBE-D3(BJ)": 32.4, "ωB97M-V in C-PCM": 25.3}, "energy_without_thermal_terms_by_ωB97M-V_kJ_per_mol": -30.7, "centre": "Si2", "centre's_charge": 0.8, "centre's_neighbours": [{"atoms": "Si2–H5", "group": "H, which leaves", "length_ang": 1.48, "bond_order": 0.92, "charge": -0.15}, {"atoms": "Si2–F1", "group": "F", "length_ang": 1.68, "bond_order": 0.53, "charge": -0.63, "hydrogen_bonds_accepted": 0, "angle_from_the_leaving_atom": 100}, {"atoms": "Si2–Ge3", "group": "GeH₃", "length_ang": 2.39, "bond_order": 0.97, "charge": 0.2, "angle_from_the_leaving_atom": 116}, {"atoms": "Si2–Ge4", "group": "GeH₃", "length_ang": 2.39, "bond_order": 0.96, "charge": 0.21, "angle_from_the_leaving_atom": 116}], "imaginary_modes_counted_as_real_per_cm": ["27i"]}, {"point": "held point 1", "what": "No lower saddle was found for this part, in which Si2–F6 forms. In its place this is the structure relaxed with Si2–F6 held apart, from which DFT falls to the bonded side when it's let go.", "force_left_on_that_bond_eV_per_ang": 0.1, "free_energy_at_25_C_kJ_per_mol": {"ωB97M-V": 31.7, "PBE0-D3(BJ)": 33.8, "r²SCAN-D4": 31.4, "LC-ωPBE-D3(BJ)": 33.1, "ωB97M-V in C-PCM": 41.3}, "energy_without_thermal_terms_by_ωB97M-V_kJ_per_mol": -28.8, "centre": "Si2", "centre's_charge": 0.8, "centre's_neighbours": [{"atoms": "Si2–H5", "group": "H, which leaves", "length_ang": 1.481, "bond_order": 0.92, "charge": -0.14}, {"atoms": "Si2–F1", "group": "F", "length_ang": 1.655, "bond_order": 0.58, "charge": -0.6, "hydrogen_bonds_accepted": 0, "angle_from_the_leaving_atom": 104}, {"atoms": "Si2–Ge3", "group": "GeH₃", "length_ang": 2.394, "bond_order": 0.97, "charge": 0.21, "angle_from_the_leaving_atom": 114}, {"atoms": "Si2–Ge4", "group": "GeH₃", "length_ang": 2.398, "bond_order": 0.97, "charge": 0.2, "angle_from_the_leaving_atom": 113}, {"atoms": "Si2–F6", "group": "F", "length_ang": 3.277, "bond_order": 0, "charge": -0.69, "hydrogen_bonds_accepted": 3, "angle_from_the_leaving_atom": 65}]}, {"point": "intermediate 1", "what": "an adduct", "molecules": "Ge₂SiH₇F₂⁻ + 3 H₂O", "free_energy_at_25_C_kJ_per_mol": {"ωB97M-V": 0.9, "PBE0-D3(BJ)": 9.4, "r²SCAN-D4": 3.7, "LC-ωPBE-D3(BJ)": 9.4, "ωB97M-V in C-PCM": -4.4}, "energy_without_thermal_terms_by_ωB97M-V_kJ_per_mol": -66.6, "centre": "Si2", "centre's_charge": 0.89, "centre's_neighbours": [{"atoms": "Si2–H5", "group": "H, which leaves", "length_ang": 1.485, "bond_order": 0.91, "charge": -0.18}, {"atoms": "Si2–F1", "group": "F", "length_ang": 1.891, "bond_order": 0.33, "charge": -0.63, "hydrogen_bonds_accepted": 2, "angle_from_the_leaving_atom": 86}, {"atoms": "Si2–Ge3", "group": "GeH₃", "length_ang": 2.4, "bond_order": 0.94, "charge": 0.16, "angle_from_the_leaving_atom": 120}, {"atoms": "Si2–Ge4", "group": "GeH₃", "length_ang": 2.398, "bond_order": 0.94, "charge": 0.17, "angle_from_the_leaving_atom": 121}, {"atoms": "Si2–F6", "group": "F", "length_ang": 1.751, "bond_order": 0.44, "charge": -0.68, "hydrogen_bonds_accepted": 0, "angle_from_the_leaving_atom": 92}], "imaginary_modes_counted_as_real_per_cm": ["7i"]}, {"point": "saddle 1", "what": "Between the two ends of its descents, Si2–H5 breaks and H21 moves from O9 to H5.", "unstable_mode_per_cm": "448i", "that_mode_mostly_changes": ["O9–H21"], "free_energy_at_25_C_kJ_per_mol": {"ωB97M-V": 97.6, "PBE0-D3(BJ)": 91.0, "r²SCAN-D4": 76.1, "LC-ωPBE-D3(BJ)": 104.7, "ωB97M-V in C-PCM": 93.9}, "energy_without_thermal_terms_by_ωB97M-V_kJ_per_mol": 42.8, "centre": "Si2", "centre's_charge": 1.15, "centre's_neighbours": [{"atoms": "Si2–H5", "group": "H₂, which leaves", "length_ang": 2.094, "bond_order": 0.17, "charge": -0.26}, {"atoms": "Si2–F1", "group": "F", "length_ang": 1.645, "bond_order": 0.59, "charge": -0.58, "hydrogen_bonds_accepted": 1, "angle_from_the_leaving_atom": 83}, {"atoms": "Si2–Ge3", "group": "GeH₃", "length_ang": 2.39, "bond_order": 0.93, "charge": 0.2, "angle_from_the_leaving_atom": 75}, {"atoms": "Si2–Ge4", "group": "GeH₃", "length_ang": 2.391, "bond_order": 0.93, "charge": 0.19, "angle_from_the_leaving_atom": 80}, {"atoms": "Si2–F6", "group": "F", "length_ang": 1.665, "bond_order": 0.55, "charge": -0.61, "hydrogen_bonds_accepted": 0, "angle_from_the_leaving_atom": 177}], "other_changing_bonds": [{"atoms": "H5–H21", "length_ang": 0.922, "bond_order": 0.58}, {"atoms": "O9–H21", "length_ang": 1.385, "bond_order": 0.3}]}, {"point": "the products' complex", "molecules": "Ge₂SiH₇OF₂⁻ + H₂ + 2 H₂O", "free_energy_at_25_C_kJ_per_mol": {"ωB97M-V": -76.4, "PBE0-D3(BJ)": -58.5, "r²SCAN-D4": -76.8, "LC-ωPBE-D3(BJ)": -63.6, "ωB97M-V in C-PCM": -88.8}, "energy_without_thermal_terms_by_ωB97M-V_kJ_per_mol": -120.8, "centre": "Si2", "centre's_charge": 1.26, "centre's_neighbours": [{"atoms": "Si2–H5", "group": "H₂, which leaves", "length_ang": 3.645, "bond_order": 0, "charge": -0.0}, {"atoms": "Si2–F1", "group": "F", "length_ang": 1.782, "bond_order": 0.41, "charge": -0.64, "hydrogen_bonds_accepted": 1}, {"atoms": "Si2–Ge3", "group": "GeH₃", "length_ang": 2.402, "bond_order": 0.89, "charge": 0.13}, {"atoms": "Si2–Ge4", "group": "GeH₃", "length_ang": 2.405, "bond_order": 0.89, "charge": 0.12}, {"atoms": "Si2–F6", "group": "F", "length_ang": 1.759, "bond_order": 0.44, "charge": -0.67, "hydrogen_bonds_accepted": 0}, {"atoms": "Si2–O9", "group": "OH", "length_ang": 1.697, "bond_order": 0.69, "charge": -0.88, "hydrogen_bonds_accepted": 1}]}], "barrier": {"at_25_C_kJ_per_mol": {"ωB97M-V": 97.6, "PBE0-D3(BJ)": 91.0, "r²SCAN-D4": 76.1, "LC-ωPBE-D3(BJ)": 104.7, "ωB97M-V in C-PCM": 98.3}, "range_over_the_methods_kJ_per_mol": 28.6, "that_range_as_percent_of_ωB97M-V's_barrier": 29, "by_ωB97M-V_it_runs": "from the separate reactants to saddle 1", "its_parts_by_ωB97M-V_kJ_per_mol": {"energy_in_a_vacuum": -22.7, "the_continuum": 65.5, "zero_point_energy": -1.7, "thermal_enthalpy": -2.1, "minus_T_times_entropy": 58.5}, "the_same_rise_by_the_structures'_B3LYP-D4_kJ_per_mol": 107.1}, "rates": [{"celsius": 25, "barrier_by_ωB97M-V_kJ_per_mol": 97.6, "log10_of_the_rate_per_second_with_1_mol_per_L_of_etchant": {"ωB97M-V": -4.3, "PBE0-D3(BJ)": -3.1, "r²SCAN-D4": -0.5, "LC-ωPBE-D3(BJ)": -5.6, "ωB97M-V in C-PCM": -4.4}, "log10_of_the_dilute_rate_constant_from_the_separate_reactants_by_ωB97M-V_L_per_mol_s": -4.3}, {"celsius": 80, "barrier_by_ωB97M-V_kJ_per_mol": 108.1, "log10_of_the_rate_per_second_with_1_mol_per_L_of_etchant": {"ωB97M-V": -3.1, "PBE0-D3(BJ)": -2.1, "r²SCAN-D4": 0.1, "LC-ωPBE-D3(BJ)": -4.2, "ωB97M-V in C-PCM": -2.6}}], "net_reaction": {"about": "That bond's reaction with the neutral reagent, between separate molecules in the continuum with no explicit water, each at 1 mol/L but for water, which is pure. Against eight measured equilibria, ωB97M-V's net reactions are 28 kJ/mol (109%) too favourable for the four in which HF replaces a borate's OH, and 6 (47%) off on average for the rest. Against the NBS tables (Wagman et al., J. Phys. Chem. Ref. Data 11, Suppl. 2, 1982), ωB97M-V in SMD hydrates a lone HF 14 kJ/mol (43%) too weakly, and a water 4 kJ/mol (16%) too strongly, which by itself makes the side with HF too high.", "smiles": "F + F[SiH]([GeH3])[GeH3] >> F[Si](F)([GeH3])[GeH3] + [H][H]", "free_energy_at_25_C_kJ_per_mol": {"ωB97M-V": -106.2, "PBE0-D3(BJ)": -96.0, "r²SCAN-D4": -112.0, "LC-ωPBE-D3(BJ)": -99.8, "CCSD(T)": -103.9, "ωB97M-V in C-PCM": -108.9}, "energy_without_thermal_terms_by_ωB97M-V_kJ_per_mol": -102.1}, "other_saddles_or_held_points": {"about": "These are the structures' own B3LYP-D4 energies, with no thermal terms, above the reactants' complex. None is on the paths above.", "list": [{"between": ["the reactants' complex", "an adduct"], "is_a_saddle": true, "energy_kJ_per_mol": 24.2, "changing_bonds_ang": ["Si–O 1.97", "F–H 1.25", "O–H 1.17", "O–H 1.12", "O–H 1.26"]}, {"between": ["intermediate 1", "an adduct"], "is_a_saddle": true, "energy_kJ_per_mol": 25.2, "changing_bonds_ang": ["Si–O 2.31"]}, {"between": ["an adduct", "an adduct"], "is_a_saddle": true, "energy_kJ_per_mol": 79.0, "changing_bonds_ang": ["Si–F 2.08", "F–H 1.23", "O–H 1.13"]}, {"between": ["the products' complex", "an adduct"], "is_a_saddle": true, "energy_kJ_per_mol": 93.2, "changing_bonds_ang": ["Si–H 1.65", "H–H 1.07", "O–H 1.16"]}]}, "starts_in_the_search": 8517, "series": ["Si–H, with F or GeH₃ on the centre, in which what changes is the number of GeH₃ groups on the centre", "MF–H with two M′H₃ groups, in which what changes is the elements M and M′", "Si(GeH₃)₂F–H with each etchant"], "structures_ang": {"the separate cluster": ["F -0.341 1.748 -1.459", "Si 0.264 0.346 -0.837", "Ge -1.561 -1.177 -0.564", "Ge 1.387 0.869 1.210", "H 1.224 -0.150 -1.858", "H -1.018 -2.527 -0.054", "H -2.564 -0.625 0.467", "H -2.293 -1.404 -1.901", "H 2.007 -0.420 1.783", "H 0.388 1.438 2.236", "H 2.507 1.903 0.978"], "the reactants' complex": ["F -3.153 1.317 1.801", "Si -1.707 0.519 1.491", "Ge -2.250 -0.815 -0.415", "Ge -0.190 2.332 1.138", "H -1.539 -0.221 2.761", "F 1.718 -0.816 -0.972", "O 3.276 1.254 -0.797", "O 0.752 -2.654 -2.525", "O 0.463 -0.723 1.240", "H -1.412 -0.387 -1.636", "H -1.982 -2.312 -0.156", "H -3.742 -0.660 -0.795", "H 0.947 2.344 2.180", "H -0.928 3.689 1.226", "H 0.452 2.243 -0.261", "H 0.940 -0.774 0.353", "H 2.693 1.957 -0.474", "H 1.509 -3.158 -2.856", "H 1.149 -1.951 -1.938", "H 0.325 -1.643 1.510", "H 2.678 0.460 -0.876"], "held point 1": ["F -0.666 -3.164 -0.676", "Si -0.341 -1.562 -0.415", "Ge 1.628 -1.542 0.947", "Ge -2.298 -0.683 0.655", "H -0.128 -1.014 -1.775", "F 0.507 1.601 -0.508", "O -1.371 1.919 -2.262", "O 2.689 0.978 -1.750", "O -0.101 2.038 1.967", "H 1.695 -0.290 1.836", "H 1.595 -2.785 1.862", "H 2.912 -1.612 0.094", "H -3.507 -1.571 0.286", "H -2.606 0.762 0.229", "H -2.130 -0.718 2.188", "H -2.155 1.510 -1.866", "H -0.655 1.788 -1.578", "H 1.852 1.196 -1.250", "H 2.970 0.121 -1.398", "H 0.139 1.854 1.014", "H -0.028 1.175 2.400"], "intermediate 1": ["F -0.094 0.735 -1.016", "Si 1.724 0.732 -0.494", "Ge 1.368 -1.485 0.354", "Ge 1.173 2.598 0.908", "H 2.037 0.936 -1.932", "F 3.420 0.747 -0.061", "O -2.174 0.523 0.679", "O -2.558 -2.116 -0.028", "O -1.447 -1.173 -2.479", "H 0.977 -2.492 -0.756", "H 0.216 -1.528 1.386", "H 2.613 -2.077 1.063", "H 0.225 2.167 2.056", "H 0.419 3.712 0.140", "H 2.396 3.268 1.582", "H -1.397 0.665 0.092", "H -1.837 0.687 1.573", "H -1.832 -2.616 0.375", "H -2.451 -1.201 0.328", "H -1.875 -1.607 -1.710", "H -0.903 -0.476 -2.059"], "saddle 1": ["F -1.927 0.263 1.175", "Si -1.273 1.241 0.025", "Ge -2.178 0.866 -2.155", "Ge 1.028 1.756 0.423", "H -0.391 -0.550 -0.608", "F -2.044 2.635 0.510", "O -0.298 -1.568 2.859", "O 3.277 -1.397 -0.323", "O 0.862 -2.119 0.526", "H -1.016 0.750 -3.161", "H -2.978 -0.453 -2.175", "H -3.111 2.013 -2.608", "H 1.225 3.247 0.776", "H 1.572 0.902 1.584", "H 1.845 1.436 -0.844", "H -0.950 -0.908 2.579", "H 0.153 -1.823 2.000", "H 3.161 -0.464 -0.559", "H 2.368 -1.686 -0.008", "H 0.573 -2.960 0.138", "H 0.102 -1.182 -0.154"], "the products' complex": ["F 0.350 1.284 -0.308", "Si -0.058 -0.448 -0.409", "Ge -0.066 -0.222 -2.800", "Ge 1.927 -1.060 0.804", "H -3.134 -1.247 -2.194", "F -0.492 -2.150 -0.496", "O 1.206 2.515 1.951", "O -1.029 1.091 2.989", "O -1.465 -0.104 0.476", "H -0.959 0.954 -3.274", "H 1.355 0.101 -3.333", "H -0.540 -1.474 -3.580", "H 2.891 0.101 1.154", "H 1.575 -1.751 2.148", "H 2.773 -2.097 0.019", "H -3.832 -1.061 -1.954", "H 2.029 2.062 2.193", "H 0.954 2.109 1.093", "H -0.237 1.629 2.780", "H -1.235 0.659 2.131", "H -2.017 -0.890 0.610"]}, "run_times": ["search by a learned potential (OrbMol-v2) plus a model of solvation, 4 runs (10 to 21 atoms): 18 to 982 s each on 16 vCPUs (AMD EPYC, Intel Xeon).", "convergence of saddles, with the descents to their ends, by B3LYP-D4 in C-PCM water, in PySCF, 7 runs (21 atoms): 358 to 1,139 s each on 8 vCPUs (AMD EPYC, Intel Xeon).", "relaxation of the lowest candidates by B3LYP-D4 in C-PCM water, in PySCF, 3 runs (21 atoms): 313 to 365 s each on 8 vCPUs (AMD EPYC, Intel Xeon).", "vibrations by B3LYP-D4 in C-PCM water, in PySCF, 5 runs (21 atoms): 386 to 588 s each on 16 vCPUs (AMD EPYC, Intel Xeon).", "def2-TZVPD single points in PySCF, in four functionals in SMD water, and in ωB97M-V also in C-PCM and a vacuum, 14 runs (2 to 21 atoms): 5 to 619 s each on 4 vCPUs (AMD EPYC, Intel Xeon).", "relaxation of the lowest candidates by B3LYP-D4 in C-PCM water, in PySCF, 5 runs (2 to 11 atoms): 12 to 149 s each on 4 vCPUs (AMD EPYC, Intel Xeon).", "vibrations by B3LYP-D4 in C-PCM water, in PySCF, 5 runs (2 to 11 atoms): 4 to 388 s each on 4 vCPUs (AMD EPYC, Intel Xeon).", "search by a learned potential (OrbMol-v2) plus a model of solvation, 2 runs (2 atoms): 11 to 13 s each on 4 vCPUs (AMD EPYC)."]}